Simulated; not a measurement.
{"material": "amorphous SiO₂/largely crystalline HfO₂ with an oxide layer of 75% Sc and 25% Y", "family": "dipole layers between amorphous silica and largely crystalline hafnia", "design": {"dopant": "Y", "codopant": "Sc", "share": 75}, "added_cations_1e14_per_cm2": {"Sc": 5.44, "Y": 1.81}, "method": "Learned potentials made this structure. NEP89 quenched the two films, and PET-MAD relaxed them, and then, with every mass set to 25 u, melted the middle of the stack at 5000 K, held it at 3200 K for 4.5 ps, cooled it to 1400 K in 9 ps and then to 100 K, and relaxed it. r²SCAN at 500 eV (PAW, Γ point, dipole correction) then relaxed it for up to 12 steps, towards 0.12 eV/Å. Atoms tagged 0 stayed where the potentials put them, and those tagged 2 moved as one body. The undoped stacks' and crystalline oxides' values were calculated beforehand in the DFT code, with the same PAW files. A threshold shift is the vacuum step of a blank, which is the same stack with a layer of HfO₂, less this stack's.", "check_against_measurements": "This method missed its check: for six elements, differences between mean shifts were 0.32 V off, where 0.25 was allowed and predicting no change gives 0.44. That supports a large change's direction, and not its size. The other quantities are unchecked. Measured with Sc alone, in other stacks: −0.05 V for a whole film of its oxide, with fixed charge taken out (Adachi et al., ECS Transactions 11(4), 157, 2007). Measured with Y alone, in other stacks: −0.14 V for 0.1 nm of its oxide, and −0.22 V for 0.7 nm (Zheng et al., IEEE Transactions on Electron Devices, 2022).", "limits": "There is no silicon channel, gate metal or fixed charge, and the layer was put at the interface by hand. The potentials have no explicit long-range electrostatics. PET-MAD's energies favour large dipoles more than r²SCAN's do, so it probably exaggerates differences between layers. The slab's free faces can set its gap. The melt's height is fixed by an assumed volume for each oxide, which the added thickness mostly repeats.", "note": "This is one small glass. Its step scatters from glass to glass by 0.6 to 1.2 V, depending on the layer, so only the mean of many is a prediction. A state's shares are as the DFT code divides it among the atoms, and another division would give other shares.", "zero_of_the_shifts": "The blank only adds HfO₂ to HfO₂, which should shift nothing, yet its vacuum step lies 0.26 ± 0.05 V from that of the stack with no layer, for an unknown cause. So the zero of these shifts is unsure by about that much, and those from the blank were mostly more negative than the measured ones. This layer's mean shift is negative from the blank and positive from the stack with no layer, so the calculation doesn't show which way it moves a threshold.", "threshold_shift_of_all_cells_V": {"mean": -0.136, "standard_error": 0.066, "cells": 128, "mean_from_the_stack_with_no_layer": 0.129}, "r2SCAN": {"vacuum_step_hafnia_less_silica_eV": -0.529, "slab_gap_eV": 4.37, "highest_filled_state_shares": {"Si": 0.0, "O": 0.95, "Hf": 0.05, "Sc": 0.0, "Y": 0.0}, "lowest_empty_state_shares": {"Si": 0.02, "O": 0.42, "Hf": 0.51, "Sc": 0.03, "Y": 0.01}, "threshold_shift_V": -1.087, "largest_force_left_eV_per_angstrom": 0.115, "dopants": {"Sc": {"effective_coordination_number": 4.69, "oxygen_bond_angstrom": 2.059, "share_of_its_oxygens_on_Si": 0.55, "share_of_its_oxygens_on_Hf": 0.45}, "Y": {"effective_coordination_number": 5.2, "oxygen_bond_angstrom": 2.28, "share_of_its_oxygens_on_Si": 0.58, "share_of_its_oxygens_on_Hf": 0.5}}, "Si_O_Si_bridges": 39, "oxygens_on_one_Si": 18, "O_O_bonds": 0}, "structure_from_the_learned_potentials": {"cell_angstrom": [10.5, 10.5, 29.0], "elements": "Si O Si O O O O O O Si O O O O Si Si O Si O Si O O O O Si O Si Si O O Si O O Si Si Si O O O Si O Si O O O Si Si Si Si O O O O O O O O O O O Si Si O O Si O O Si O O O O Hf O O O O O O O O O O O Hf Hf Hf O Hf O O O O O Hf Hf O O Hf O Hf O O O Hf O O O O Hf Hf O O Hf O O O O Hf Hf O O Hf Hf O O Hf O O Hf O O O Hf Hf O O O Hf O Hf O Hf O O O Sc Y O O Sc Y Sc Sc O O O O Sc O O O Sc O", "tags": "11101010110010101110000110000110000010011010110111100110111000100001110011112122211211121222111221212222121122212221211121121112211112211221222211111111111111111111", "positions_angstrom": [[5.776, 6.841, 16.25], [1.58, 3.086, 10.526], [2.677, 8.884, 12.02], [9.895, 1.526, 6.311], [3.842, 1.83, 12.718], [2.95, 8.216, 5.589], [5.638, 0.562, 11.422], [3.954, 6.67, 9.014], [0.137, 1.003, 10.593], [0.396, 0.551, 12.172], [7.539, 0.433, 5.543], [5.524, 9.154, 5.514], [1.747, 7.684, 12.572], [8.316, 4.594, 7.955], [6.399, 9.649, 11.005], [4.426, 3.384, 8.837], [6.234, 0.584, 17.633], [7.22, 4.747, 9.129], [1.149, 4.845, 12.245], [0.412, 2.685, 6.854], [1.203, 8.597, 7.5], [1.874, 0.763, 8.479], [1.94, 2.366, 6.438], [7.655, 6.29, 9.579], [9.151, 6.498, 10.234], [10.326, 4.081, 6.289], [7.068, 9.426, 5.984], [8.041, 10.284, 8.584], [0.317, 2.795, 8.483], [5.569, 8.64, 10.069], [5.083, 1.272, 16.601], [9.375, 7.399, 7.535], [2.1, 6.208, 7.083], [9.219, 7.242, 5.917], [4.06, 9.236, 6.244], [2.875, 1.327, 7.289], [0.732, 1.794, 13.195], [3.12, 4.274, 8.509], [8.546, 5.795, 5.592], [7.069, 4.224, 12.081], [6.756, 9.012, 12.452], [1.636, 7.568, 6.311], [8.968, 6.779, 11.81], [5.764, 4.244, 8.484], [7.403, 3.892, 10.498], [5.021, 2.071, 11.668], [8.265, 1.59, 6.42], [4.183, 8.262, 9.313], [0.92, 4.648, 10.655], [4.512, 2.872, 10.371], [7.688, 10.107, 10.132], [0.289, 7.352, 5.384], [3.415, 0.221, 6.245], [9.909, 5.025, 10.203], [3.049, 8.72, 10.388], [9.588, 9.929, 8.248], [8.191, 4.163, 13.238], [6.162, 2.889, 12.479], [8.04, 4.546, 16.203], [7.849, 1.303, 7.998], [10.303, 8.498, 8.298], [2.657, 5.803, 8.558], [1.678, 5.804, 9.813], [7.112, 9.356, 7.616], [8.732, 4.411, 6.411], [4.313, 8.902, 7.795], [8.168, 8.371, 5.383], [1.027, 1.808, 9.529], [1.757, 10.22, 12.054], [10.122, 7.762, 9.759], [4.19, 2.051, 7.934], [7.878, 3.098, 5.918], [3.66, 8.794, 16.881], [4.316, 10.5, 15.838], [0.565, 5.885, 20.017], [7.575, 8.296, 18.989], [0.657, 4.209, 23.616], [5.849, 8.402, 16.801], [4.159, 4.209, 23.616], [0.658, 9.458, 23.617], [9.41, 1.8, 21.607], [4.151, 0.703, 20.012], [5.857, 2.021, 15.394], [7.659, 9.457, 23.616], [7.59, 9.518, 17.289], [9.229, 9.643, 14.565], [5.808, 6.973, 19.439], [4.16, 9.458, 23.616], [2.378, 7.003, 19.437], [5.91, 9.775, 21.797], [5.907, 1.802, 21.607], [9.41, 9.774, 21.796], [7.599, 5.879, 19.933], [0.948, 1.348, 17.435], [0.53, 4.414, 18.491], [2.408, 8.307, 23.187], [4.156, 7.017, 23.554], [0.626, 3.92, 16.596], [9.41, 3.058, 23.189], [9.3, 3.3, 18.818], [4.159, 5.642, 22.086], [7.661, 4.208, 23.617], [7.661, 7.016, 23.557], [4.16, 1.768, 23.564], [9.354, 7.257, 19.461], [2.409, 4.527, 21.798], [9.42, 5.987, 17.926], [9.22, 2.031, 15.239], [9.41, 4.522, 21.794], [5.909, 3.057, 23.19], [9.41, 8.307, 23.188], [7.647, 0.768, 19.975], [0.659, 7.016, 23.561], [4.16, 0.396, 22.091], [2.403, 7.053, 21.603], [2.112, 5.737, 17.964], [0.66, 1.767, 23.562], [0.708, 0.557, 19.964], [0.626, 2.134, 15.571], [0.638, 9.668, 17.327], [2.411, 1.805, 21.608], [4.157, 5.924, 20.008], [9.491, 1.429, 19.418], [2.409, 3.059, 23.191], [0.563, 8.26, 19.004], [9.223, 8.457, 16.552], [2.449, 1.372, 19.062], [5.91, 4.525, 21.799], [5.91, 7.051, 21.605], [5.865, 1.624, 19.443], [6.356, 3.361, 18.893], [2.222, 3.418, 14.742], [9.222, 0.05, 17.971], [7.66, 0.392, 22.089], [0.659, 5.644, 22.087], [4.135, 1.962, 17.72], [0.302, 6.017, 14.904], [7.659, 1.766, 23.559], [0.661, 0.395, 22.09], [9.094, 7.714, 14.062], [7.661, 5.642, 22.087], [9.412, 7.05, 21.605], [5.909, 8.308, 23.187], [2.41, 9.779, 21.799], [4.192, 6.751, 15.896], [1.738, 3.176, 19.32], [2.196, 3.046, 12.868], [2.161, 5.474, 15.806], [6.304, 5.635, 12.206], [2.548, 10.046, 17.998], [7.316, 7.096, 13.038], [5.368, 10.452, 13.846], [7.702, 4.57, 18.194], [9.059, 6.392, 15.832], [6.145, 6.013, 17.634], [7.399, 10.037, 15.219], [4.074, 8.032, 18.74], [0.397, 10.385, 15.404], [0.196, 6.649, 13.035], [6.878, 6.702, 15.078], [1.864, 8.163, 16.442], [9.605, 10.287, 12.726], [7.672, 3.133, 14.911], [3.974, 9.147, 12.949]]}, "structure_after_r2SCAN": {"cell_angstrom": [10.5, 10.5, 29.0], "elements": "Si O Si O O O O O O Si O O O O Si Si O Si O Si O O O O Si O Si Si O O Si O O Si Si Si O O O Si O Si O O O Si Si Si Si O O O O O O O O O O O Si Si O O Si O O Si O O O O Hf O O O O O O O O O O O Hf Hf Hf O Hf O O O O O Hf Hf O O Hf O Hf O O O Hf O O O O Hf Hf O O Hf O O O O Hf Hf O O Hf Hf O O Hf O O Hf O O O Hf Hf O O O Hf O Hf O Hf O O O Sc Y O O Sc Y Sc Sc O O O O Sc O O O Sc O", "tags": "11101010110010101110000110000110000010011010110111100110111000100001110011112122211211121222111221212222121122212221211121121112211112211221222211111111111111111111", "positions_angstrom": [[5.406, 6.812, 16.064], [1.539, 3.073, 10.522], [2.538, 8.814, 11.95], [9.895, 1.526, 6.311], [3.771, 1.827, 12.69], [2.95, 8.216, 5.589], [5.577, 0.568, 11.4], [3.954, 6.67, 9.014], [0.066, 0.979, 10.529], [0.269, 0.471, 12.098], [7.539, 0.433, 5.543], [5.524, 9.154, 5.514], [1.567, 7.634, 12.46], [8.316, 4.594, 7.955], [6.359, 9.668, 10.99], [4.426, 3.384, 8.837], [5.84, 0.534, 17.474], [7.206, 4.753, 9.107], [1.047, 4.817, 12.235], [0.412, 2.685, 6.854], [1.203, 8.597, 7.5], [1.874, 0.763, 8.479], [1.94, 2.366, 6.438], [7.606, 6.312, 9.494], [9.097, 6.511, 10.167], [10.326, 4.081, 6.289], [7.068, 9.426, 5.984], [8.041, 10.284, 8.584], [0.317, 2.795, 8.483], [5.514, 8.66, 10.071], [4.704, 1.261, 16.46], [9.375, 7.399, 7.535], [2.1, 6.208, 7.083], [9.219, 7.242, 5.917], [4.06, 9.236, 6.244], [2.875, 1.327, 7.289], [0.562, 1.728, 13.116], [3.12, 4.274, 8.509], [8.546, 5.795, 5.592], [6.952, 4.278, 12.005], [6.68, 9.011, 12.429], [1.636, 7.568, 6.311], [8.805, 6.779, 11.716], [5.764, 4.244, 8.484], [7.41, 3.894, 10.473], [4.972, 2.073, 11.672], [8.265, 1.59, 6.42], [4.145, 8.264, 9.305], [0.877, 4.649, 10.638], [4.508, 2.889, 10.372], [7.653, 10.113, 10.122], [0.289, 7.352, 5.384], [3.415, 0.221, 6.245], [9.88, 5.052, 10.158], [2.958, 8.701, 10.324], [9.588, 9.929, 8.248], [8.001, 4.409, 13.223], [6.135, 2.892, 12.475], [7.671, 4.464, 16.053], [7.849, 1.303, 7.998], [10.303, 8.498, 8.298], [2.657, 5.803, 8.558], [1.671, 5.787, 9.808], [7.112, 9.356, 7.616], [8.732, 4.411, 6.411], [4.313, 8.902, 7.795], [8.168, 8.371, 5.383], [1.004, 1.793, 9.523], [1.662, 10.185, 12.002], [10.101, 7.771, 9.753], [4.19, 2.051, 7.934], [7.878, 3.098, 5.918], [3.28, 8.771, 16.719], [3.925, 10.505, 15.693], [0.137, 5.827, 19.834], [7.162, 8.24, 18.812], [0.211, 4.147, 23.435], [5.462, 8.388, 16.566], [3.713, 4.148, 23.435], [0.212, 9.397, 23.436], [8.964, 1.738, 21.426], [3.721, 0.637, 19.842], [5.514, 2.0, 15.27], [7.212, 9.396, 23.435], [7.22, 9.478, 17.136], [8.897, 9.591, 14.408], [5.382, 6.902, 19.27], [3.714, 9.396, 23.436], [1.955, 6.964, 19.257], [5.463, 9.713, 21.616], [5.461, 1.74, 21.426], [8.964, 9.713, 21.615], [7.179, 5.821, 19.758], [0.608, 1.29, 17.251], [0.125, 4.362, 18.298], [1.962, 8.246, 23.006], [3.709, 6.956, 23.373], [0.218, 3.86, 16.401], [8.964, 2.996, 23.008], [8.9, 3.256, 18.65], [3.713, 5.581, 21.905], [7.215, 4.147, 23.436], [7.215, 6.954, 23.376], [3.714, 1.706, 23.383], [8.932, 7.193, 19.292], [1.962, 4.465, 21.617], [9.014, 5.936, 17.75], [8.884, 1.97, 14.972], [8.964, 4.46, 21.613], [5.463, 2.996, 23.009], [8.964, 8.245, 23.007], [7.206, 0.693, 19.795], [0.213, 6.954, 23.38], [3.714, 0.334, 21.91], [1.957, 6.992, 21.422], [1.703, 5.688, 17.801], [0.214, 1.706, 23.382], [0.262, 0.512, 19.771], [0.286, 2.081, 15.401], [0.258, 9.622, 17.192], [1.965, 1.744, 21.428], [3.722, 5.868, 19.826], [9.035, 1.392, 19.262], [1.963, 2.998, 23.01], [0.142, 8.205, 18.841], [8.844, 8.418, 16.401], [2.022, 1.327, 18.922], [5.464, 4.464, 21.618], [5.464, 6.989, 21.424], [5.431, 1.576, 19.275], [5.969, 3.309, 18.755], [1.983, 3.33, 14.688], [8.83, 0.043, 17.782], [7.214, 0.331, 21.908], [0.212, 5.583, 21.906], [3.763, 1.94, 17.587], [0.014, 5.985, 14.805], [7.213, 1.704, 23.378], [0.214, 0.333, 21.909], [8.82, 7.646, 13.961], [7.215, 5.58, 21.906], [8.966, 6.989, 21.424], [5.463, 8.246, 23.006], [1.964, 9.717, 21.619], [3.828, 6.684, 15.712], [1.345, 3.146, 19.126], [2.062, 2.986, 12.828], [1.862, 5.395, 15.674], [6.062, 5.616, 11.985], [2.172, 9.99, 17.862], [7.094, 7.034, 12.919], [5.143, 10.4, 13.808], [7.298, 4.512, 18.032], [8.719, 6.294, 15.678], [5.768, 5.989, 17.451], [7.072, 10.035, 15.077], [3.683, 7.968, 18.559], [0.04, 10.319, 15.261], [-0.02, 6.638, 12.967], [6.535, 6.656, 14.916], [1.497, 8.121, 16.3], [9.477, 10.174, 12.586], [7.335, 3.101, 14.725], [3.84, 9.022, 12.878]]}, "run_times": ["melt and quench of 2 cells with the learned potential PET-MAD, 64 runs (164 atoms): 3,015 to 5,520 s each on 4 vCPUs (AMD EPYC, Intel Xeon).", "r²SCAN relaxation, 128 runs (164 atoms): 101 to 997 s each on 16 vCPUs (AMD EPYC, Intel Xeon).", "HSE06 single point, 4 runs (164 atoms): 421 to 898 s each on 16 vCPUs (AMD EPYC, Intel Xeon)."]}